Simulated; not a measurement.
{"formula": "HfTiPdAu", "space_group": "P4mm", "property": "plasma frequency and Fermi velocity", "method": {"name": "r²SCAN", "program": "The DFT code and BoltzTraP2 26.3.1", "known_error": "In our tests on 28 metals, its plasma frequencies missed the measured ones by 13% in the median and were mostly too high, most of all in the magnets Fe and FeSn, at 1.7 and 2.6 times the measured."}, "notes": ["BoltzTraP2 interpolated the bands from 264 irreducible k-points. The sums over the Fermi surface are at 300 K, without spin–orbit coupling. The plasma frequency is Drude's, unscreened. All electrons are taken to have one mean free path λ, which isn't calculated. Correlations that make electrons heavier are left out."], "structure": {"cell": {"a": 3.36, "c": 6.188}, "sites": [["Hf", "1a", 0, 0, 0], ["Ti", "1b", 0.5, 0.5, 0.2937], ["Pd", "1b", 0.5, 0.5, 0.7729], ["Au", "1a", 0, 0, 0.5089]], "relaxed_in": "r²SCAN", "starting_structure": "a calculated one from the Alexandria database"}, "values": {"plasma_frequency_eV": 3.92, "rms_fermi_velocity_1e5_m_per_s": 4.45, "resistivity_times_mean_free_path_1e-16_ohm_m2": 14.6, "lowest_plasma_frequency_eV": 3.19, "highest_plasma_frequency_eV": 4.23, "resistivity_times_mean_free_path_along_best_axis_1e-16_ohm_m2": 12.7, "resistivity_times_mean_free_path_along_worst_axis_1e-16_ohm_m2": 21.0}, "ground_state": {"method": "r²SCAN", "program": "dft", "energy_above_hull_meV_per_atom": 72, "magnetic_order": "none"}, "notes_on_the_results": {"notes": ["The plasma frequency is 4.23 eV in the ab plane and 3.19 along c, with a root mean square of 3.92. On their own k-mesh, these sums have 0.52 states per eV and atom at the Fermi level.", "The resistivity times λ is 12.7 × 10⁻¹⁶ Ω m² in the ab plane and 21.0 along c, with a harmonic mean of 14.6."]}, "run_times": {"this_property": ["r²SCAN single point with band energies, 3 runs (4 atoms, 640 k-points): from 12 s (bands at 108 k-points) to 22 s (bands at 320 k-points) on 4 vCPUs (AMD EPYC), summing to 47 s.", "BoltzTraP2, band interpolation and Boltzmann transport, 2 runs (4 atoms, 4 bands): 3 s (108 irreducible k-points) and 3 s (264 irreducible k-points) on 4 vCPUs (Intel Xeon).", "Together these used 3.5 vCPU-minutes."]}}